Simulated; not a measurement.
{"material": "amorphous Nb₀.₆Ba₀.₄O₁.₃₈N₀.₃₅ on InGaSb₂", "family": "amorphous insulators on silicon, germanium and other cubic channels", "design": {"channel": "InGaSb2", "host": "Nb", "guest": "Ba", "share": 0.4, "nitrogen": 0.2}, "what": "band alignment of amorphous Nb₀.₆Ba₀.₄O₁.₃₈N₀.₃₅ and InGaSb₂(001), as the mean of 10 stacks", "method": "A stack is periodic, with two abrupt interfaces on InGaSb₂(001), and has no native oxide, interlayer, hydrogen or fixed charge. Both of the channel's faces end in Ga and In. The insulator has just enough extra anions to take the electrons of the faces' cut bonds. The channel is an unstrained, ordered cell of eight atoms, and not a random alloy. The insulator was melted and quenched between the faces by the learned potential PET-MAD, with every mass set to 25 u, under restraints that keep the channel whole, its back bonds free of anions, the anions apart and the film unpolarised. Then r²SCAN relaxed it for up to about eight steps at one k-point, with the channel's inner planes held, and lined up the two sides by the potentials at their atoms. The insulator's edges are medians over 6 cells of the glass alone, which PET-MAD quenched and r²SCAN relaxed. They are from PBE0 with 1/ε∞ of exact exchange, in one snapshot of PET-MAD's zero-point and 300 K vibrations. The channel's edges are HSE06's at r²SCAN's lattice, with the valence edge raised as spin–orbit coupling raises r²SCAN's. The code is our DFT code, but for the channel's lattice and spin–orbit shift and the glass's ε∞, which are VASP's. The optical permittivity is from r²SCAN in VASP.", "check_against_measurements": {"summary": "This method failed its check, against internal photoemission from one group on 12 channels and photoemission from seven groups on silicon. Between channels, a change in the insulator's conduction edge over the channel's valence edge was 0.68 eV off (root mean square), where 0.5 was allowed and predicting no change gives 0.70. A change of insulator was 0.69 eV off for electrons, against 0.64, and 0.87 for holes, against 0.92. Without silica, both were about twice as far off as predicting no change. Against internal photoemission, the conduction edges of insulators other than silica lay 0.5 eV too low on silicon, on average, and 0.5 eV too high on germanium. Barriers for holes were 0.7 eV too high on average, and Al₂O₃'s and HfO₂'s on silicon 0.9 to 2.3 eV too high. Nine of the alloy channels weren't compared, SiGe among them. The channel's gap, which the barrier for electrons subtracts, is unchecked, as are the density, the permittivity and the bonds.", "properties": {}}, "caveats": ["The potential feels no long-range field, and it sets where the ions near the interface end up, and so the interface's dipole. Melting eight pairs again in r²SCAN moved their mean barriers by up to 0.7 eV, and the standard errors leave that out.", "A stack has a gap if r²SCAN gives it over 0.3 eV at its one k-point. The others are averaged in, and the mean is unsound if they are the majority.", "By our own rule, a cell is partly crystallised if its cations' strongest Bragg peak is over half a perfect crystal's. Glassy ones have 0.15 to 0.4 of it, and some lie between.", "The hybrid's gaps of these glasses can miss those of real films by about 2 eV either way. Silica's is 9.9 eV against a measured 8.9 (Afanas'ev and Stesmans, 2000)."], "caution": "Some of these results are doubtful; see the notes after them.", "percent_of_stacks_with_a_gap": 90.0, "channel_gap_ev": 0.12, "values": {"electron_barrier_ev": 1.633, "hole_barrier_ev": 2.907, "insulator_gap_ev": 4.66}, "standard_errors_of_sampling": {"electron_barrier_ev": 0.158, "hole_barrier_ev": 0.125, "insulator_gap_ev": 0.087}, "standard_deviation_between_stacks_ev": 0.378, "with_the_glass_edges_from": {"r2scan": {"electron_barrier_ev": 1.079, "hole_barrier_ev": 2.042}, "hse06": {"electron_barrier_ev": 1.344, "hole_barrier_ev": 2.578}, "dielectric_dependent_pbe0_at_rest": {"electron_barrier_ev": 1.716, "hole_barrier_ev": 2.969}}, "partly_crystallised_but_counted_with_the_rest": {"stacks": "0 of 10", "cells_of_the_glass": "0 of 6"}, "definitions": "The barrier for holes is the channel's valence edge less the insulator's, and that for electrons is the insulator's conduction edge less the channel's. By our own rule, the glass's valence edge passes over one filled level for every 20 anions, which in oxides usually puts it 0.2 to 0.7 eV under the highest, and with nitrogen can put it further. Its conduction edge passes over up to as many empty levels that are spread over fewer than ten atoms.", "notes_on_the_results": {"caveats": ["The channel has next to no gap in this calculation, and any that the real one has would lower the barrier for electrons."]}, "run_times": ["r²SCAN and HSE06 on the channel's crystal in our DFT code (8 atoms): 296 s on 16 vCPUs (Intel Xeon).", "melt, quench and vibrations of the glass with PET-MAD, 6 runs (96 atoms): 869 to 2,609 s each on 4 vCPUs (AMD EPYC, Intel Xeon).", "r²SCAN relaxation of the glass in our DFT code, 6 runs (96 atoms): 337 to 825 s each on 16 vCPUs (AMD EPYC, Intel Xeon).", "levels of the glass in our DFT code, once with HSE06 and twice with dielectric-dependent PBE0, 6 runs (96 atoms): 291 to 549 s each on 16 vCPUs (AMD EPYC).", "melt and quench of the insulator on the channel with PET-MAD, 10 runs (257 atoms): 1,080 to 1,314 s each on 16 vCPUs (AMD EPYC).", "r²SCAN relaxation of the stack in our DFT code, 10 runs (257 atoms): 516 to 877 s each on 16 vCPUs (AMD EPYC, Intel Xeon)."]}